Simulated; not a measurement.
{"formula": "YbCd2Sb2", "space_group": "P-3m1", "property": "Mössbauer parameters", "of": {"nucleus": "121Sb"}, "method": {"name": "r²SCAN+rVV10", "program": "dft", "known_error": "In our tests its isomer shifts missed 16 measured ones by 0.5 mm/s on average, and its quadrupole couplings missed 83 measured ones of various elements, three of them Sb's, by 10% in the median."}, "notes": ["The parameters are for atoms at rest. Velocities are for the γ ray of 37.13 keV. The coupling is eQVzz, for the ground level's tabulated quadrupole moment Q of −543 mb (Stone, IAEA, INDC(NDS)-0833, 2021).", "The isomer shift is against InSb, from the density at the nucleus by a straight line that is fitted to the measured shifts of 16 sites. In our tests that line put InSb itself at +0.47 mm/s, and not at zero. How well it ranks similar crystals hasn't been tested.", "Spin–orbit coupling is left out, which can move the gradients at and beside Yb and Sb. In our tests it moved some heavy elements' by next to nothing, and Bi's in Bi₂Se₃ by over half.", "The remaining notes are on the crystal's structure and ground state.", "r²SCAN binds trivalent Yb too weakly, by about 0.6 eV for each Yb atom beyond its usual error, and divalent YbCl₂ by 0.4, in our tests against measurement."], "caution": "The crystal's structure or ground state is in some doubt; see the notes after the results.", "values": {"sites": {"Sb": {"isomer_shift_mm_per_s": 0.96, "quadrupole_coupling_mm_per_s": -0.65, "Vzz_1e21_V_per_m2": 1.48, "asymmetry": 0, "Vzz_axis": "along c (towards a neighbouring Cd)"}}}, "structure": {"cell": {"a": 4.652, "c": 7.428}, "sites": [["Yb", "1a", 0, 0, 0], ["Cd", "2d", "1/3", "2/3", 0.3684], ["Sb", "2d", "1/3", "2/3", 0.7681]], "relaxed_in": "r²SCAN+rVV10", "starting_structure": "a calculated one from the Materials Project"}, "ground_state": {"method": "r²SCAN+rVV10", "program": "dft", "energy_above_hull_meV_per_atom": 0, "magnetic_order": "none"}, "notes_on_the_results": {"notes": ["By Löwdin's projections, Sb's valence shell holds 1.60 s and 4.32 p electrons, of which the p orbital along the axis of Vzz holds 1.44 electrons, and the two across it 1.44 each on average. These counts move charge from anions to cations, so they compare only between sites with like neighbours, and to about 0.03 electron. In our tests an imbalance of under 0.2 electron followed the gradient poorly. In a few test crystals an s electron was worth about −19 mm/s of shift, and a p electron +1.", "The remaining notes are on the crystal's structure and ground state.", "r²SCAN puts ytterbium's filled 4f states too high, which often closes a gap. In that functional the crystal's electrons nearly fill whole bands, so the real one may well be a semiconductor.", "Spin–orbit coupling takes the ground state's density of states at the Fermi level from 0.17 to 1.43 per eV per atom. So large a change may come from a sharp peak, and is then unreliable."]}, "run_times": {"this_property": ["r²SCAN+rVV10 single point with electric field gradients, 2 runs (5 atoms): 13 s (1,728 k-points) and 21 s (3,300 k-points) on 16 vCPUs (AMD EPYC).", "r²SCAN+rVV10 single point (5 atoms, 756 k-points): 25 s on 4 vCPUs (AMD EPYC).", "Together these used 11 vCPU-minutes."]}}